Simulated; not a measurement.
{"formula": "YIr2Ga2", "space_group": "I4/mmm", "property": "Mössbauer parameters", "of": {"nucleus": "193Ir"}, "method": {"name": "r²SCAN", "program": "dft", "known_error": "These runs use's own PAW data, which differ from the ground state's."}, "notes": ["Spin–orbit coupling is left out, which can move the gradients at and beside Ir. In our tests it moved some heavy elements' by next to nothing, and Bi's in Bi₂Se₃ by over half."], "caution": "The crystal's structure or ground state is in some doubt; see the notes after the results.", "values": {"sites": {"Ir": {"isomer_shift_mm_per_s": 1.26, "quadrupole_splitting_mm_per_s": -2.29, "Vzz_1e21_V_per_m2": -14.8, "asymmetry": 0, "Vzz_axis": "along c (towards a neighbouring Ir)"}}}, "structure": {"cell": {"a": 4.027, "c": 11.161}, "sites": [["Y", "2a", 0, 0, 0], ["Ir", "4e", 0, 0, 0.3868], ["Ga", "4d", 0, 0.5, 0.25]], "relaxed_in": "r²SCAN", "starting_structure": "a calculated one from the Alexandria database"}, "ground_state": {"method": "r²SCAN", "program": "dft", "energy_above_hull_meV_per_atom": 90, "magnetic_order": "none"}, "notes_on_the_results": {"notes": ["The parameters are for atoms at rest. Velocities are for the γ ray of 73 keV. The splitting has the sign of eQVzz, for the ground level's tabulated quadrupole moment Q of +751 mb (Stone, IAEA, INDC(NDS)-0833, 2021).", "By Löwdin's projections in the DFT code, Ir's d orbitals hold 8.15 electrons, and dxy + dx²−y² − (dxz + dyz)/2 − dz² is +0.13, with z along the axis of Vzz. These counts move charge from anions to cations, so they compare only between sites with like neighbours, and to about 0.03 electron. A positive imbalance makes Vzz more positive, but uneven p orbitals, which aren't counted, often outweigh it.", "The isomer shift is against Ir metal, from the density at the nucleus by a straight line that is fitted to the measured shifts of 7 sites. So few sites make the known error itself unsure, and five of them are complex ions, which we calculated in salts of our own choice.", "The remaining notes are on the crystal's structure and ground state.", "Another structure of this formula, one from OQMD in space group P4/nmm, lies 85 meV per atom below the crystal."]}, "run_times": {"this_property": ["r²SCAN single point with electric field gradients (5 atoms, 4,608 k-points): 60 s on 4 vCPUs (Intel Xeon).", "r²SCAN single point with electric field gradients on a coarser k-mesh as a check (5 atoms, 2,048 k-points): 21 s on 4 vCPUs (Intel Xeon).", "r²SCAN single point (5 atoms, 972 k-points): 31 s on 4 vCPUs (Intel Xeon).", "Together these used 7.5 vCPU-minutes."]}}